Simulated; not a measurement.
{"formula": "FeNi3", "space_group": "Pm-3m", "property": "dilute substitutional solute", "of": {"solute": "Si"}, "method": {"name": "r²SCAN supercell, relaxed in a fixed cell and corrected for its strain", "program": "dft", "known_error": "In pure non-magnetic metals, plain r²SCAN missed 22 measured heats of solution by 0.13 eV on average and up to 0.5, 32 changes of volume by 0.6 Å³ and up to 3.8, with transition metals' the worst, and 18 bindings with a vacancy by 0.07 eV and up to 0.2, and all three heats at saturation were 0.3 to 0.7 eV too high; no compound was checked; no magnet was checked in this functional."}, "notes": ["One atom of Si took the place of one of Fe or Ni in a ferromagnetic supercell of 64 atoms that repeats every 9.9 Å, and the atoms were relaxed in the fixed cell. Each of two unlike sites was calculated.", "No site between the atoms was calculated. Each relaxation kept its starting symmetry, so a lower form with less would have been missed. Zero-point motion and the entropy of vibrations are left out.", "The remaining notes are on the crystal's structure and ground state.", "r²SCAN can give a metal moments that are too large, or that the real one lacks, and can choose the wrong order."], "structure": {"cell": {"a": 3.514}, "sites": [["Fe", "1a", 0, 0, 0], ["Ni", "3c", 0, 0.5, 0.5]], "relaxed_in": "r²SCAN", "starting_structure": "a measured one from the Crystallography Open Database"}, "values": {"replaces": "Fe", "heat_of_solution_from_its_element_eV": -1.43, "chemical_potential_of_the_replaced_atom_for_that_heat_from_its_element_eV": -0.51, "heat_of_solution_at_saturation_eV": 0.3, "change_of_volume_Å3_per_solute_atom": -1.5}, "ground_state": {"method": "r²SCAN", "program": "dft", "energy_above_hull_meV_per_atom": 0, "magnetic_order": "ferromagnetic"}, "notes_on_the_results": {"notes": ["Its heat of solution on Fe is −1.43 eV, counted from Si (space group Fd-3m), so dissolving it gives off heat. That is for the growth of the host that favours the solute most, with a chemical potential, counted from the element at 0 K, of −0.51 eV for Fe, in equilibrium with solid FeNi₈ from Alexandria. It would be −0.65 eV on Ni, in the growth that favours each. At saturation the heat on Fe is 0.30 eV, with chemical potentials, counted from the elements at 0 K, of −1.26 eV for Si and −0.03 eV for Fe, in equilibrium with solid Ni₃Si from the Materials Project. The higher that is, the less dissolves.", "Relaxing moves the nearest atoms: 12 Ni by 0.01 Å inwards on average. By the cell's stress and the host's bulk modulus, each atom of Si would shrink the crystal by 1.5 Å³, or 13% of a mean atom's volume. The Si has next to no moment. It changes the crystal's net moment by −4.15 μB."]}, "run_times": {"this_property": ["Choice of a supercell: 2 s on 16 vCPUs (Intel Xeon).", "r²SCAN single point, 3 runs (4 atoms, 3,456 k-points, spin-polarised): 9 to 12 s each on 4 vCPUs (AMD EPYC), summing to 31 s.", "r²SCAN single point, 2 runs (64 atoms, 6×6×6 k-mesh, spin-polarised): 2.1 to 3.7 min each on 16 vCPUs (AMD EPYC).", "r²SCAN relaxation in a fixed cell, 4 runs (64 atoms, 3×3×3 k-mesh, spin-polarised, 4 steps): 42 to 72 s each on 16 vCPUs, summing to 3.7 min.", "Together these used 2.6 vCPU-hours.", "Its runs, timed or not, include those on the perfect crystal, but not any shared ones behind its elements' energies and its competing phases."]}}